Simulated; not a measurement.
{"formula": "RbCr4TiSe8", "space_group": "C2/m", "property": "orbital make-up of the electronic states", "method": {"name": "r²SCAN, with Löwdin's projections of the states", "program": "our DFT code", "known_error": "In our tests on 61 crystals, our DFT code and VASP agreed within 0.05 eV on a centre and 1 point on a share nine times in ten, but another choice of orbitals often changes a share by 10 to 60% of itself, and typically moves a centre by 0.1 eV, or by 0.3 for an early metal's d and 0.7 for a metal's p."}, "notes": ["Our DFT code projects the states on free atoms' orbitals, made orthogonal by Löwdin's method, and our own script averages over energy, so counts and shares are approximate.", "A shell's centre is the mean energy of the middle 80% of its filled states, over all its element's atoms, and its marks are the means around their 10% and 90% points. Its count includes its share of the bonds, so a formally empty shell has one too.", "Energies are from the Fermi level, and states are counted down to −17 eV. A shell may have gaps between its marks, so its centre is a mean and needn't be a level. Weight in a distant band can pull a mark far out, and the centre too.", "Densities of states are of both spins, and are converged to about 5%, except beside narrow peaks and in dips. Those at the Fermi level are averaged over about 0.1 eV, so beside a steep edge they take in its tail.", "The empty d shell of Rb isn't projected on, though those of Ca, Sr and Ba are. So the other atoms' figures take in part of that weight, and can read up to about a fifth higher than they would beside one of those three.", "The rest of the states lies in shells that aren't named, such as most elements' outer s, or in no orbital, as between the atoms. Most metals' empty p shells aren't projected on, so their neighbours' counts and shares take in part of that weight.", "These states are calculated without spin–orbit coupling, which would split Rb 4p and Se 4p.", "The remaining notes are on the crystal's structure and ground state.", "r²SCAN can give a metal moments that are too large, or that the real one lacks, and can choose the wrong order."], "caution": "The crystal's structure or ground state is in some doubt; see the notes after the results.", "structure": {"cell": {"a": 18.884, "b": 3.684, "c": 9.205, "beta": 103.77}, "sites": [["Rb", "2a", 0, 0, 0], ["Cr", "4i", 0.1586, 0, 0.4807], ["Cr", "4i", 0.2058, 0, 0.8367], ["Ti", "2d", 0, 0.5, 0.5], ["Se", "4i", 0.0763, 0, 0.6624], ["Se", "4i", 0.2621, 0, 0.3459], ["Se", "4i", 0.3297, 0, 0.0104], ["Se", "4i", 0.411, 0, 0.6734]], "relaxed_in": "r²SCAN", "starting_structure": "a calculated one, made by putting other elements into a structure from the Materials Project or the Crystallography Open Database and relaxing it with the learned potential PET-OMat"}, "values": {"filled_shells": {"Rb 4p": {"electrons_per_atom": 6.0, "centre_eV": -12.23, "lower_mark_eV": -12.7, "upper_mark_eV": -12.1}, "Cr 3d": {"electrons_per_atom": 4.7, "centre_eV": -2.9, "lower_mark_eV": -5.3, "upper_mark_eV": -1.6}, "Ti 3d": {"electrons_per_atom": 2.7, "centre_eV": -2.79, "lower_mark_eV": null, "upper_mark_eV": -0.2}, "Se 4p": {"electrons_per_atom": 4.7, "centre_eV": -3.58, "lower_mark_eV": -5.5, "upper_mark_eV": -1.7}}, "states_at_the_fermi_level_per_eV_per_atom": 0.15, "mean_states_per_eV_per_atom_in_ranges_from_the_fermi_level": {"−1.5 to 0 eV": 0.22, "−0.3 to 0 eV": 0.17, "0 to 0.3 eV": 0.31, "0 to 1.5 eV": 0.61}, "shares_at_the_fermi_level_percent": {"Ti 3d": 36, "Cr 3d": 36, "Se 4p": 22, "the rest": 6}, "states_at_the_fermi_level_per_eV_per_atom_of_its_element": {"Cr 3d": 0.18, "Ti 3d": 0.73, "Se 4p": 0.057}}, "ground_state": {"method": "r²SCAN", "program": "our DFT code", "energy_above_hull_meV_per_atom": 14, "magnetic_order": "ferromagnetic"}, "notes_on_the_results": {"notes": ["Part of Ti 3d lies far down, among the s bands, which pull its lower mark down to −7.0 eV, so that isn't given as a value.", "Within 1.5 eV of the Fermi level the density of states, per eV and atom and averaged over about 0.1 eV, is highest (1.05) at the upper end of that range. Within 1.5 eV of the Fermi level it is lowest (0.045) at −0.55 eV.", "The remaining notes are on the crystal's structure and ground state.", "The ground state's bands, in r²SCAN, touch or overlap only slightly, and that functional can close a real gap."]}, "run_times": {"this_property": ["Our DFT code, r²SCAN single point with density of states (14 atoms, 400 k-points, 2,592-point k-mesh for the density of states, spin-polarised): 8.7 min on 16 vCPUs (Intel Xeon)."]}}